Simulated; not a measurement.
{"formula": "MgMoO4", "space_group": "C2/c", "property": "effective masses", "method": {"name": "r²SCAN+rVV10 without spin–orbit coupling or phonons, as the bare bands' conductivity masses, averaged over each edge's carriers at 300 K", "program": "Our DFT code and BoltzTraP2 26.3.1", "known_error": "In our tests against HSE06 with spin–orbit coupling, r²SCAN's mean masses were 8% off for the electrons of 12 semiconductors and 13% off for the holes of nine, which were mostly too light."}, "notes": ["A carrier's mass is the harmonic mean over directions.", "The distance to the next band is the least at one k-point, among the states within 0.1 eV of the edge.", "Values are capped at 50 mₑ. A heavier mass is only rough, and the interpolation's noise can make it far too light.", "The remaining notes are on the crystal's structure and ground state.", "In a wide-gap oxide of Ti, V, Nb, Ta, Mo or W, the gap in r²SCAN+rVV10 is typically 0 to 15% below the measured edge of absorption, by our tests."], "caution": "The crystal's structure or ground state is in some doubt; see the notes after the results.", "values": {"electron_mass_mₑ": 2.7, "electron_masses_by_direction_mₑ": {"at 10° from a": 1.9, "along b": 3.1, "at 10° from the normal to the ab plane": 3.8}, "electron_mass_within_layers_mₑ": 2.5, "electron_density_of_states_mass_mₑ": 2.7, "effective_density_of_conduction_states_at_300_K_per_cm3": 1.1e+20, "conduction_bottom_at": "Γ", "distance_to_the_next_conduction_band_eV": 0.36, "hole_mass_mₑ": 1.6, "hole_masses_by_direction_mₑ": {"along a": 0.91, "normal to the ab plane": 1.3, "along b": "over 50"}, "hole_mass_within_layers_mₑ": 1.1, "hole_density_of_states_mass_mₑ": 3.8, "effective_density_of_valence_states_at_300_K_per_cm3": 1.8e+20, "valence_top_at": "Γ", "distance_to_the_next_valence_band_eV": 0.25}, "structure": {"cell": {"a": 6.279, "b": 12.014, "c": 4.828, "beta": 130.02}, "sites": [["Mg", "4e", 0, 0.0901, 0.25], ["Mo", "4e", 0, 0.5992, 0.25], ["O", "8f", 0.2171, 0.3175, 0.7317], ["O", "8f", 0.2441, 0.4587, 0.2203]], "relaxed_in": "r²SCAN+rVV10", "starting_structure": "a calculated one from the Alexandria database"}, "ground_state": {"method": "r²SCAN+rVV10", "program": "our DFT code", "energy_above_hull_meV_per_atom": 45, "magnetic_order": "none"}, "repeats": [{"of": "a calculation of effective masses", "report": ["Carrier masses, on the structure that our DFT code relaxed, by BoltzTraP2 on VASP's bands in r²SCAN+rVV10 without spin–orbit coupling, whose gap is 3.36 eV. They are averaged over the carriers in all of a band edge's valleys at 300 K, with one relaxation time.", "Electrons, whose edge lies at Γ: 1.83 mₑ at 10° from a, 3.11 along b and 3.82 at 10° from the normal to the ab plane, with a harmonic mean of 2.66. Within the layers the mass runs from 1.83 mₑ at 10° from a to 3.82 at 10° from the normal to the ab plane, with a harmonic mean of 2.47. Their density-of-states mass, with all bands and valleys, is 2.70 mₑ. At the edge's own wavevector, the next band lies 0.55 eV higher. Among the states within 0.1 eV of the edge, that vertical distance falls to about 0.36 eV.", "Holes, whose edge lies at Γ: 0.91 mₑ along a, 1.30 normal to the ab plane and 1200 along b, with a harmonic mean of 1.61. Within the layers the mass runs from 0.91 mₑ along a to 1.30 normal to the ab plane, with a harmonic mean of 1.07. Their density-of-states mass, with all bands and valleys, is 3.89 mₑ. At the edge's own wavevector, the next band lies 0.45 eV lower. Among the states within 0.1 eV of the edge, that vertical distance falls to about 0.25 eV.", "A mass over 50 mₑ is only rough, and the interpolation's noise can make it far too light.", "Each run chooses its own uniform k-mesh, which here has 384 points, so part of any difference from another run may be the mesh's."], "run_times": {"this_calculation": ["BoltzTraP2, band interpolation and Boltzmann transport (12 atoms, 5 bands, 638 irreducible k-points): 8 s on 4 vCPUs (AMD EPYC)."]}}], "notes_on_the_results": {"notes": ["Holes, whose edge lies at Γ: 0.91 mₑ along a, 1.30 normal to the ab plane and over 1200 along b, with a harmonic mean of 1.61. Within the layers the mass runs from 0.91 mₑ along a to 1.30 normal to the ab plane, with a harmonic mean of 1.07. Their density-of-states mass, with all bands and valleys, is 3.75 mₑ. At the edge's own wavevector, the next band lies 0.45 eV lower. Among the states within 0.1 eV of the edge, that vertical distance falls to about 0.25 eV.", "The remaining notes are on the crystal's structure and ground state.", "The crystal lies 45 meV per atom above another structure of this formula, one built by analogy with a form of ZnMoO₄, in space group P2/c.", "Another structure of this formula, a measured one (COD 2300504) in space group C2/m, lies 27 meV per atom below the crystal."]}, "run_times": {"this_property": ["Our DFT code, r²SCAN+rVV10 single point with band energies, 5 runs (12 atoms, 60 k-points): from 10 s (bands at 123 k-points) to 12 s (bands at 320 k-points) on 16 vCPUs (AMD EPYC), summing to 54 s.", "Our DFT code, r²SCAN+rVV10 single point with band energies (12 atoms, 60 k-points, bands at 1 k-point): 6 s on 4 vCPUs (AMD EPYC).", "BoltzTraP2, band interpolation and Boltzmann transport (12 atoms, 5 bands, 638 irreducible k-points): 9 s on 4 vCPUs (Intel Xeon).", "Together these used 15 vCPU-minutes."]}}